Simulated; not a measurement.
{"formula": "AgCrHfS4", "space_group": "P2/m", "property": "band gap", "method": {"name": "HSE06, without phonons or spin–orbit coupling, but for the values that name the coupling", "program": "dft", "known_error": "In our tests on 44 magnetic insulators of 3d metals, HSE06 missed the measured gap, mostly an edge of absorption, by 0.7 eV on average, and was usually too wide."}, "notes": ["Whether the gap is direct is judged in the zone of the magnetic cell, which is twice as large as the crystal's primitive cell and folds its bands.", "HSE06 can open a false gap in a magnetic chalcogenide, pnictide or intermetallic compound of V, Cr, Fe, Co or Ni that is really a metal, or make a real gap far too wide: in one of our tests three times the measured one.", "That is with the moments along c, and is only an estimate, since a magnet's band edges may be other states in the two methods.", "The remaining notes are on the crystal's structure and ground state.", "r²SCAN can choose the wrong magnetic order, or give one to a crystal that really has none."], "caution": "The crystal's structure or ground state is in some doubt; see the notes after the results.", "values": {"band_gap_eV": 1.68, "gap_type": "direct", "least_direct_gap_eV": 1.68, "band_gap_with_spin_orbit_eV": 1.67}, "structure": {"cell": {"a": 6.148, "b": 3.594, "c": 6.464, "beta": 90.88}, "sites": [["Ag", "1a", 0, 0, 0], ["Cr", "1c", 0, 0, 0.5], ["Hf", "1h", 0.5, 0.5, 0.5], ["S", "2m", 0.3226, 0, 0.2795], ["S", "2n", 0.1581, 0.5, 0.7131]], "relaxed_in": "r²SCAN", "starting_structure": "a calculated one from the Materials Project"}, "ground_state": {"method": "r²SCAN", "program": "dft", "energy_above_hull_meV_per_atom": 24, "band_gap_eV": 1.15, "band_gap_with_spin_orbit_eV": 1.14, "magnetic_order": "antiferromagnetic"}, "notes_on_the_results": {"notes": ["The gap with spin–orbit coupling is HSE06's, less the 0.01 eV that the coupling takes from the gap in r²SCAN on this structure.", "The remaining notes are on the crystal's structure and ground state.", "Another structure of this formula, one from the Materials Project in space group Imma, lies 20 meV per atom below the crystal."]}, "run_times": {"this_property": ["HSE06 single point with band energies (14 atoms, 30 k-points, bands at 9 k-points, spin-polarised): 57 s on 16 vCPUs (AMD EPYC)."]}}